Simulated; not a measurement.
{"property": "XPS core-level shifts at a defect", "host": "monoclinic HfO₂", "formula": "HfO2", "space_group": "P2_1/c", "defect": "an interstitial Ta", "symbol": "Ta_i(+3)", "charge": 3, "series": ["Core-level shifts of Ta in monoclinic HfO₂", "Core-level shifts of the host's atoms around an interstitial guest in monoclinic HfO₂"], "method": "Every value is calculated by DFT, and not measured, in the plane-wave PAW program VASP 6.6.1. The cell has 144 sites, on a lattice from r²SCAN in our DFT code, with one mean-value k-point, a cutoff of 410 eV and the PAW files Hf_sv_GW, O and Ta_pv. The start is the lowest state of this charge in an earlier search of many sites, shapes and spins, in r²SCAN and HSE06. Its relaxation is in the meta-GGA r²SCAN, as a closed shell. That state's bonds, charges and core levels are used to choose at most three atoms, within 5.5 Å of the defect. On that structure, r²SCAN, the screened hybrid HSE06 and the GGA PBEsol give each one's binding energy as the difference of two total energies (ΔSCF), without and with a whole core hole. Its electron leaves the cell, the valence electrons relax, and the atoms and the other core electrons are held. The hole has no spin, and there is no spin–orbit coupling. Such an energy holds a constant of the PAW file, so only its shift is given, from a reference in the same supercell. Our own code aligns each cell with the perfect one by its far atoms' core levels, and takes out the potential of a charged defect's images, as Kumagai and Oba's point charges (Phys. Rev. B 89, 195205) in the crystal's calculated static permittivity. Bader charges are from critic2, with the smooth valence density summed in the whole density's basins, so they can differ from all-electron ones. The warm-ups start from neutral atoms' density, which in a charged cell draws a harmless warning from VASP's mixer (BRMIX).", "definitions": "A positive shift is to a higher binding energy. It's that between two peaks of one sample, with one Fermi level, in the limit of few defects. A defect that moves the Fermi level also moves all the peaks together, which isn't counted. A charged defect's own potential is counted, with no screening by free carriers or by a nearby defect of the other sign. The initial-state part is from the Kohn–Sham core level in the ground state, and the screening part is the rest, which is negative where the electrons screen the hole better than at the reference. The final state is the one that an SCF with a closed shell reached, and there are no satellites, widths or intensities. Few atoms lie beside a dilute defect, so a shift doesn't show that its peak could be seen. A small v is a vacancy.", "lab_check": "This method missed its lab check, whose mark was a mean miss of 25%. On 36 shifts of a host's atom with one or two known bonds changed, r²SCAN's mean miss was 0.63 eV, or 56% of the measured shifts' mean size (59% in HSE06 and 52% in PBEsol). Of the 34 that were measured at 0.3 eV or more, it gave 33 the right sign and 1 almost no shift, but it gave the smaller shift of Si–H in silicon the wrong sign. All are lines of O, C, Si, Ge or As, so no metal's line was checked, and none was measured at a lone defect in a bulk crystal. They are of the same bond at a surface, at an interface or in a film, where its strain, screening and charge differ. Our shift was too large in 13 of the 14 where our defect was charged (mostly O–H), and too small in 15 of the 22 where it was neutral. On 6 shifts between two forms of a guest, mostly in heavily doped or implanted samples, r²SCAN's mean miss was 2.55 eV (89%), with every sign right. Most of that miss is from two shifts in SiO₂ between forms of opposite charge, which it made about 2.5 times too large.", "known_error": "In our tests in r²SCAN, a cell about twice as large moved 35 shifts at 16 charged defects by a mean 0.02 eV (1.5% of their mean size) and at most 0.08, and 12 shifts at 6 neutral ones by a mean 0.04 eV (6%) and at most 0.15, at a deep defect in silicon. A cutoff of 600 eV with harder PAW files for the light elements moved 20 shifts by a mean 0.01 eV (0.7%). Like atoms' core levels in the perfect cells differ by up to 0.04 eV, and mostly by under 0.01, so a shift of under 0.1 eV means little. Searching 47 defects again, with three times the random moves, found a state that was over 0.1 eV lower at 5 of their 154 stable charges (3%), all in oxides.", "notes": ["In the search for starts, another spin was too close to this closed shell to tell which is lower.", "In our test on one pair of gas molecules, the frozen core of this PAW file for Ta made the Ta 4f shift 16% larger than all-electron ΔSCF's in PySCF.", "In our tests on a few gas molecules, this PAW file for Hf, with its frozen core, made Hf 4f shifts from the HfO₂ molecule's line about 0.3 eV (19%) larger than all-electron ΔSCF's in PySCF."], "lines": [{"line": "Ta 4f", "atom": "Ta1", "which": "the defect's own Ta", "neighbours_in_r²SCAN": "7 O at 2.03 to 2.35 Å and 1 Hf at 2.52 Å", "Bader_charge_in_r²SCAN_e": 2.17, "against": "the line of Ta_Hf(+1) in the same crystal", "shift_eV": {"r²SCAN": -2.05, "HSE06": -2.33, "PBEsol": -1.73}, "agreement_between_methods": "The three methods agree on the sign. They span 0.60 eV, or 29% of their mean size.", "parts_in_r²SCAN_eV": {"initial_state": -1.75, "screening": -0.3}, "alignment_and_images_included_in_r²SCAN_eV": 0.52, "reference_sites_in_r²SCAN": [{"neighbours": "7 O at 1.94 to 2.21 Å", "Bader_charge_e": 2.94}]}, {"line": "O 1s", "atom": "O7", "which": "the O whose bonds the defect changes most, or one of several such, which is on or near a site of its own, 2.3 Å from the nearest part of the defect", "neighbours_in_r²SCAN": "3 Hf at 2.18 to 2.24 Å, 1 Ta at 2.25 Å and 1 O at 2.62 Å", "Bader_charge_in_r²SCAN_e": -1.35, "against": "the line of O on the same kind of site in the perfect crystal", "shift_eV": {"r²SCAN": 0.81, "HSE06": 0.83, "PBEsol": 0.81}, "shift_from_the_mean_line_of_all_its_sites_eV": {"r²SCAN": 1.06, "HSE06": 1.09, "PBEsol": 1.05}, "agreement_between_methods": "The three methods agree on the sign. They span 0.02 eV, or 2% of their mean size.", "parts_in_r²SCAN_eV": {"initial_state": 0.98, "screening": -0.17}, "alignment_and_images_included_in_r²SCAN_eV": 0.63, "reference_sites_in_r²SCAN": [{"is_this_atom's": true, "share": 0.5, "neighbours": "4 Hf at 2.14 to 2.25 Å", "Bader_charge_e": -1.35, "shift_from_the_mean_eV": 0.24}, {"share": 0.5, "neighbours": "3 Hf at 2.04 to 2.14 Å", "Bader_charge_e": -1.29, "shift_from_the_mean_eV": -0.24}]}, {"line": "Hf 4f", "atom": "Hf9", "which": "the Hf whose bonds the defect changes most, or one of several such, which is on or near a site of its own, 2.5 Å from the nearest part of the defect", "neighbours_in_r²SCAN": "7 O at 2.03 to 2.33 Å and 1 Ta at 2.52 Å", "Bader_charge_in_r²SCAN_e": 2.33, "against": "the line of Hf in the perfect crystal", "note": "With the hole the far atoms feel only part of the charge that they do of a hole in the perfect crystal (72% in r²SCAN, 69% in HSE06 and 71% in PBEsol). So some charge may have fallen towards that hole, or another final state may lie close by, and this shift is less sure.", "shift_eV": {"r²SCAN": -0.82, "HSE06": -0.85, "PBEsol": -0.68}, "agreement_between_methods": "The three methods agree on the sign. They span 0.17 eV, or 22% of their mean size.", "parts_in_r²SCAN_eV": {"initial_state": -0.27, "screening": -0.55}, "alignment_and_images_included_in_r²SCAN_eV": 0.63, "reference_sites_in_r²SCAN": [{"neighbours": "7 O at 2.04 to 2.25 Å", "Bader_charge_e": 2.65}]}], "structure_in_r²SCAN": {"shape": "One Ta lies between the sites, with 7 O at 2.03 to 2.35 Å and 1 Hf at 2.52 Å.", "largest_force_eV_per_Å": 0.03, "triplet_above_the_closed_shell_at_this_structure_and_k_point_eV": 0.32, "nearest_and_most_shifted_atoms": {"columns": "atom, x, y and z (Å from the defect's middle), Bader charge (e), and initial-state shift (eV; Hf 4f, O 1s and Ta 4f) from its own site in the perfect crystal, or for one of the defect's own atoms from its reference", "rows": ["Ta1 0.000 0.000 0.000 +2.17 -1.75", "O2 1.227 1.533 -0.510 -1.30 +1.61", "O3 -1.575 1.192 0.527 -1.33 +1.16", "O4 0.763 -1.166 -1.506 -1.30 +1.40", "O5 0.257 -1.783 1.032 -1.29 +1.06", "O6 0.696 0.618 1.907 -1.30 +1.33", "O7 -0.952 0.915 -1.823 -1.35 +0.98", "O8 -1.960 -1.283 0.218 -1.35 +1.11", "Hf9 -1.201 -0.409 2.175 +2.33 -0.27", "Hf10 -0.566 -2.701 -0.828 +2.59 +0.51", "Hf11 2.603 0.040 -1.365 +2.59 +0.68", "Hf12 -0.578 2.799 -0.784 +2.60 +0.56", "Hf13 -2.853 0.025 -1.232 +2.62 +0.48", "Hf14 1.971 2.263 1.382 +2.66 +0.71", "O15 -1.632 -1.559 -2.423 -1.35 +0.48", "O16 2.997 -1.402 0.153 -1.35 +0.61", "O17 -3.411 0.715 -3.104 -1.30 +0.80"]}, "references": {"Ta_Hf(+1)": "One Ta lies on a 7-fold site of Hf, with 7 O at 1.94 to 2.21 Å."}, "primitive_cell_Å": ["5.1136 0.0000 -0.0068", "0.0000 5.1816 0.0000", "-0.8647 0.0000 5.2237"], "supercell_matrix": [[-1, 2, -1], [1, 2, 1], [2, -1, -1]], "nearest_image_Å": 12.4}, "run_times": ["r²SCAN relaxation in VASP, with core levels and a triplet's single point, 2 runs (144 to 145 atoms): 895 to 1,210 s each on 16 vCPUs (AMD EPYC).", "r²SCAN relaxation of the perfect cell in VASP, with core levels and Bader charges (144 atoms): 341 s on 16 vCPUs (AMD EPYC).", "r²SCAN single point in VASP, and its Bader charges in critic2, 3 runs (144 to 145 atoms): 169 to 274 s each on 16 vCPUs (AMD EPYC, Intel Xeon).", "r²SCAN single points without a core hole and with each, in VASP, from a semilocal warm-up, 4 runs (144 to 145 atoms): 580 to 931 s each on 16 vCPUs (AMD EPYC).", "HSE06 single point without a core hole, in VASP, from a semilocal warm-up, 3 runs (144 to 145 atoms): 1,096 to 1,951 s each on 16 vCPUs (AMD EPYC, Intel Xeon).", "HSE06 single point with a core hole, in VASP, from a semilocal warm-up, 7 runs (144 to 145 atoms): 1,254 to 3,068 s each on 16 vCPUs (AMD EPYC, Intel Xeon).", "PBEsol single points without a core hole and with each, in VASP, from a semilocal warm-up, 4 runs (144 to 145 atoms): 313 to 549 s each on 16 vCPUs (AMD EPYC).", "PBEsol single point without a core hole, in VASP, from a semilocal warm-up (144 atoms): 222 s on 16 vCPUs (AMD EPYC)."]}